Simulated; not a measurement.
{"formula": "MgS", "space_group": "Pm-3n", "property": "relaxed structure and formation energy", "method": {"name": "r²SCAN+rVV10", "program": "dft"}, "notes": ["A learned potential took the relaxation's first steps, and DFT finished it. No distortion of lower symmetry was looked for, except any that an order of spins or orbitals brings, so the crystal may be unstable against one.", "The hull is built from a list of measured and predicted phases of these elements, in the same method. Most of those were relaxed by a learned potential and then loosely by DFT, which in a few left the potential's cell as it was.", "The formation energy is relative to hcp Mg and orthorhombic S₈.", "The gap in r²SCAN+rVV10 is typically 20 to 30% too narrow, by our tests."], "structure": {"cell": {"a": 6.928}, "sites": [["Mg", "6c", 0.25, 0, 0.5], ["S", "6d", 0.25, 0.5, 0]], "relaxed_in": "r²SCAN+rVV10", "before_relaxation": {"source": "a calculated one from the Alexandria database", "space_group": "Pm-3n", "cell": {"a": 6.984}, "sites": [["Mg", "6c", 0.25, 0, 0.5], ["S", "6d", 0.25, 0.5, 0]]}}, "values": {"formation_energy_eV_per_atom": -1.526, "energy_above_hull_meV_per_atom": 173, "cohesive_energy_eV_per_atom": 3.97, "band_gap_eV": 3.43, "gap_is_direct": true, "least_direct_gap_eV": 3.43, "density_g_per_cm3": 1.69, "volume_Å3_per_atom": 27.72, "magnetic_order": "none", "dimensions_of_bonding": 3, "is_polar": false, "nearest_neighbours_Å": {"Mg–S": 2.45}, "neighbours": {"Mg": "4 S at 2.45 Å [MgS₄ tetrahedron, angles 90 to 120°]", "S": "4 Mg at 2.45 Å"}, "shortest_distances_of_other_pairs_Å": {"Mg–Mg": 3.46}, "lowest_mixture_of_other_formulas": [{"formula": "MgS2", "space_group": "Pa-3", "share_of_atoms": 0.75, "formation_energy_eV_per_atom": -1.138, "structure_is_by_analogy": true}, {"formula": "Mg", "share_of_atoms": 0.25}], "energy_above_that_mixture_meV_per_atom": -673}, "measured": ["Measured on MgS (Fm-3m): cohesive energy 4.04 eV per atom (with the zero-point energy taken out).", "Measured on MgS (Fm-3m): cohesive energy 185 kcal/mol (six-coordinate structure).", "Measured on MgS (Fm-3m): cohesive energy 185 kcal/mol (298 K).", "Measured on MgS (cubic, Fm-3m): density 2.68 g/cm³ (298 K).", "Measured on MgS (Fm-3m): density 2.68 g/cm³ (pycnometry).", "Measured on MgS (Fm-3m): formation enthalpy -346 kJ/mol (298.15 K).", "Measured on MgS (Fm-3m): volume 17.61 Å³/atom (diffraction)."], "notes_on_the_results": {"notes": ["Through its 4 S, Mg shares edges with 2 Mg, and corners with 8 Mg (Mg–S–Mg 120°).", "The crystal lies 173 meV per atom above another structure of this formula, a measured one (COD 9008672) in space group Fm-3m. That structure has a formation energy of −1.699 eV per atom and 17.5 Å³ per atom, and is listed with 2 atoms in its primitive cell. On its own mesh of k-points, that structure's gap is 3.5 eV in r²SCAN+rVV10.", "No moments survive from a start with parallel spins.", "The band gap is direct, at Γ."], "on_the_method": {"known_error": "On compounds with a large volume per atom in our tests, it missed measured formation enthalpies by 0.06 eV per atom and volumes by 1.7% on average. Its competing phases and elements may have used any of our builds. Put on one zero, their energies agreed within 0.13 meV per atom in nine of ten, but about one magnetic run in fifty ended in another state."}}, "run_times": {"relaxation_and_ground_state": ["The learned potential PET-MAD, first guess at the structure, which DFT may not use (12 atoms): 11 s on 4 vCPUs (Intel Xeon).", "r²SCAN+rVV10 single point, 2 runs (12 atoms): 10 s (108 k-points) and 13 s (32 k-points, spin-polarised) on 4 vCPUs (Intel Xeon).", "r²SCAN+rVV10 relaxation (12 atoms, 32 k-points, 4 steps): 12 s on 4 vCPUs (Intel Xeon).", "r²SCAN+rVV10 single point with band energies, 3 runs (12 atoms, 32 k-points): from 7 s (bands at 2 k-points) to 15 s (bands at 19 k-points) on 4 vCPUs (Intel Xeon), summing to 36 s.", "Together these used 5.5 vCPU-minutes."]}}